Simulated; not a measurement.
{"formula": "EuPo", "space_group": "Fm-3m", "property": "relaxed structure and formation energy", "method": {"name": "r²SCAN+rVV10", "program": "our DFT code", "known_error": "On compounds with a large volume per atom in our tests, it missed measured formation enthalpies by 0.06 eV per atom and volumes by 1.7% on average."}, "notes": ["DFT took every step of the relaxation. No distortion of lower symmetry was looked for, except any that an order of spins or orbitals brings, so the crystal may be unstable against one.", "The hull is built from a list of measured and predicted phases of these elements, in the same method. Most of those were relaxed by a learned potential and then loosely by DFT, which in a few left the potential's cell as it was.", "Without spin–orbit coupling, which lowers free atoms of Tl, Pb, Bi and Po, the cohesive energy is too high.", "The density takes Po's mass number as 209.", "The states at the Fermi level are averaged over about 0.1 eV.", "Nearly all the compounds of Po from which the hull is built are copies of like elements' compounds, so a missing competing phase is likelier than usual.", "r²SCAN puts Eu's filled 4f levels too high, which narrows the gap of a compound of divalent Eu or closes it, and its volume can be 5% too small.", "Polonium has no stable isotope, so this crystal is radioactive."], "caution": "Some of these results are doubtful; see the notes after them.", "values": {"formation_energy_eV_per_atom": -1.677, "energy_above_hull_meV_per_atom": 0, "cohesive_energy_eV_per_atom": 4.1, "band_gap_eV": 0.0, "states_at_fermi_level_per_eV_per_atom": 0.13, "unenhanced_sommerfeld_coefficient_mJ_per_K2_per_mol_of_atoms": 0.31, "density_g_per_cm3": 8.08, "volume_Å3_per_atom": 37.09, "magnetic_order": "ferromagnetic", "kind_of_order_is_decided_in_this_method": true, "net_moment_μB_per_formula_unit": 7.0, "formation_energy_with_spin_orbit_eV_per_atom": -1.569, "band_gap_with_spin_orbit_eV": 0.0, "states_at_fermi_level_with_spin_orbit_per_eV_per_atom": null, "dimensions_of_bonding": 3, "is_polar": false, "nearest_neighbours_Å": {"Eu–Po": 3.34}, "neighbours": {"Eu": "6 Po at 3.34 Å [octahedron]", "Po": "6 Eu at 3.34 Å [octahedron]"}, "lowest_mixture_of_other_formulas": [{"formula": "Eu5Po4", "space_group": "Cmce", "share_of_atoms": 0.562, "formation_energy_eV_per_atom": -1.407, "structure_is_by_analogy": true}, {"formula": "Eu3Po4", "space_group": "I-43d", "share_of_atoms": 0.438, "formation_energy_eV_per_atom": -1.377, "structure_is_by_analogy": true}], "energy_above_that_mixture_meV_per_atom": -283}, "measured": ["Measured at an unlisted temperature: a = 6.720 Å (Kershner et al., Journal of Inorganic and Nuclear Chemistry 28, 1581, 1966; COD 4031201). The relaxed volume is 2.2% smaller.", "Measured: volume 37.93 Å³/atom (diffraction)."], "structure": {"cell": {"a": 6.67}, "sites": [["Eu", "4a", 0, 0, 0], ["Po", "4b", 0.5, 0.5, 0.5]], "relaxed_in": "r²SCAN+rVV10", "before_relaxation": {"source": "a measured one from the Crystallography Open Database", "space_group": "Fm-3m", "cell": {"a": 6.72}, "sites": [["Eu", "4a", 0, 0, 0], ["Po", "4b", 0.5, 0.5, 0.5]]}}, "notes_on_the_results": {"notes": ["The values with spin–orbit coupling rest on a further run, with no atom moved and the spins started along c. All the others leave it out. In our tests on six compounds, our DFT code and VASP differed by 0.01 eV per atom on average in the coupling's effect on the formation energy. The states vary steeply with energy near the Fermi level, so their average can be far from the density at that level itself.", "The formation energy is relative to distorted bcc Eu (antiferromagnetic in r²SCAN+rVV10) and simple cubic Po.", "Another structure of this formula, one built by analogy with a form of TmTe, in space group P6_3/mmc, lies 60 meV per atom above the crystal.", "The relaxed crystal is itself among the listed phases, and the Materials Project or the COD lists a sample in its space group.", "It has no gap, as the valence and conduction bands overlap, by at least 0.24 eV.", "With spin–orbit coupling it has no gap, as the valence and conduction bands, of both spins together, overlap by at least 0.33 eV. Without it there is none, as they overlap by at least 0.24 eV. The two overlaps come from different k-points, so a change in them needn't all be the coupling's.", "r²SCAN+rVV10 can choose the wrong magnetic order in a metal."]}, "run_times": {"relaxation_and_ground_state": ["Our DFT code, r²SCAN+rVV10 single point, 4 runs (spin-polarised): from 7 s (2 atoms, 5×5×5 k-mesh) to 20 s (4 atoms, 512 k-points, light settings) on 4 vCPUs (AMD EPYC), summing to 55 s.", "Our DFT code, r²SCAN+rVV10 single point, 2 runs (8 atoms, 256 k-points, spin-polarised, light settings): 14 to 24 s each on 16 vCPUs (AMD EPYC).", "Our DFT code, r²SCAN+rVV10 relaxation (2 atoms, 11×11×11 k-mesh, spin-polarised, 9 steps): 91 s on 4 vCPUs (AMD EPYC).", "Our DFT code, r²SCAN+rVV10 relaxation, 2 runs (spin-polarised): 15 s (2 atoms, 14×14×14 k-mesh, 2 steps) and 1.7 min (4 atoms, 1,372 k-points, 9 steps) on 16 vCPUs (AMD EPYC).", "Our DFT code, r²SCAN+rVV10 single point with band energies, 4 runs (2 atoms, 14×14×14 k-mesh, spin-polarised): from 27 s (bands at 3 k-points) to 44 s (bands at 332 k-points) on 4 vCPUs (AMD EPYC), summing to 2.2 min.", "Our DFT code, r²SCAN+rVV10 single point with density of states (2 atoms, 12×12×12 k-mesh, spin-polarised): 25 s on 4 vCPUs (AMD EPYC).", "Our DFT code, r²SCAN+rVV10+SOC single point with density of states (2 atoms, 12×12×12 k-mesh): 60 s on 16 vCPUs (AMD EPYC).", "Our DFT code, r²SCAN+rVV10+SOC single point with band energies (2 atoms, 12×12×12 k-mesh, bands at 13 k-points): 2.8 min on 4 vCPUs (AMD EPYC).", "Together these used 88 vCPU-minutes."]}}